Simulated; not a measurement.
{"what": "The least recoil energy that knocks AlBr off a surface, as in sputtering and in the ion step of plasma atomic layer etching", "surface": "bare Al(111), then modified (added Br: 1 in the cell, or 1.2 per nm²)", "kick": "It's given to the group AlBr, led by its Al, along the outward normal. All its atoms get the same velocity, whereas a real collision usually hits one. Of a recoil of the Al alone, only 25% would be the motion of the group as a whole, so its threshold could be quite different.", "series": "Other records change the material, its ending, the modifier, its coverage, the kicked atoms or the angle.", "method": "Born–Oppenheimer molecular dynamics in plane-wave PAW DFT, with r²SCAN in VASP, a cutoff of 400 eV and no dipole correction. It has a shifted 2×2 mesh, Gaussian smearing of 0.2 eV, whose free energy it follows, and the PAW files Al and Br.", "search": "The kicked atoms are given one common velocity, and the rest start still, at 0 K. Velocity Verlet moves them on VASP's forces, with no thermostat and a time step that keeps each move under about 0.1 Å. As bonds stretch, the electrons are solved again from spin-polarised starts, and a lower state is taken. A trial near the threshold then goes back to about where that state became the lower. The energy that it still gains is added to the outward motion of the kicked atoms and their ligands. A trial ends once the leading atom has turned back, or has come clear, with whatever it carries, by 2.5 Å more than the covalent radii's sum and at least 4 Å, or by 0.8 Å less once it's over the whole slab and pulled by under 0.2 eV/Å. One that does neither in 1.6 ps or 700 steps, or that nears the slab's next image, counts as not leaving. One that is clear counts as leaving if it has energy to spare. That is its kinetic energy along the normal, less the binding that remains and the numerical drift of the total energy, of which a hot molecule, or one with atoms that weren't kicked, is charged only its rise's share. The binding comes from the slab and the fragment calculated apart, each neutral and as it stands. Kicks are tried until one that takes it off and one that doesn't lie within 6%. That assumes that a stronger kick never does less, which can fail where the atom runs into others or can take them with it. Where that seemed likely, a weaker kick was tried too.", "limits": "This is one site and one direction, and counts only the first flight. What leaves is taken to be neutral, and the electrons stay in their lowest state that was found. Their total spin is free to change, which a real flight may be too quick for, and would then cost more. There are no vibrations, which would spread the threshold, and no spin–orbit coupling, which would lower it for a heavy open-shell atom. It isn't the ion energy at which sputtering begins, since an ion passes on only part of its energy, and that has to be turned outwards.", "check_against_measurements": "Three thresholds in r²SCAN were checked against electron-beam damage. A threshold's largest part is the energy to free an atom, which was checked by 24 elements' cohesive energies, without zero-point or spin–orbit terms. In r²SCAN those are a mean of 0.36 eV (6%) off, and the differences between elements 0.51 eV (25%), of which 94% have the right sign. The three thresholds meet the marks that were set beforehand, but those differences miss theirs, of 20%, so a comparison between elemental solids is rough. Al's own cohesive energy is 3.61 eV, 6.5% over the measured one (Kittel, 2005). Its bonds to other elements weren't checked.", "slab": "Al₆₀Br, over 83 Å². The slab was cut from the bulk crystal, with 5 atomic layers. The lowest 2 are held at the bulk's places. The modified layer is the lowest, in r²SCAN+rVV10 in our DFT code, of those that learned potentials proposed after 6,513 trial structures. A plasma leaves a layer that is less ordered, and often thicker. Its lattice is r²SCAN+rVV10's, from our DFT code. Its free atoms were relaxed in r²SCAN in VASP, to a largest force of 0.04 eV/Å.", "threshold_in_r²SCAN": {"eV": 2.87, "between_eV": [2.809, 2.963], "found": "where the spare energy vanishes, by interpolation", "the_Al_leaves_just_above_it_as": "AlBr", "ratio_to_the_frozen_removal_energy": 1.15}, "the_kicked_atoms": {"about": "In r²SCAN, before the kick. Bonds are judged by distance, up to 1.25 times the covalent radii's sum, but none is counted between a compound's cations, and only one for an H on a non-metal. Bader's charges scatter by about 0.1 e between like atoms.", "kicked_mass_Da": 106.9, "depth_of_the_Al_under_the_highest_atom_Å": 2.37, "bonds_to_the_rest_Å": {"Al–Al": [2.85, 2.85, 2.86, 2.86, 2.86, 2.86]}, "bonds_within_the_group_Å": {"Al–Br": [2.37]}, "Bader_charges_e": {"the_kicked_Al": 0.74, "the_whole_group": -0.04, "mean_of_the_atoms_that_hold_it": {"Al": 0.0}}}, "frozen_removal_energy": {"about": "The energy to take the kicked atoms far away with every atom frozen, theirs and the slab's, as single points on the r²SCAN structure. The slab and the free atoms are each neutral, and each the lowest that a few starting spins led to. The other methods start from r²SCAN's electronic states, and only rVV10 has long-range dispersion. Nothing relaxes, so it's more than a desorption energy.", "eV": {"r²SCAN": 2.49, "r²SCAN+rVV10": 2.74, "PBEsol": 2.64, "RPBE": 1.88}, "the_methods": "agree that it costs energy", "spread_eV": 0.86, "spread_%_of_r²SCAN's": 34.7, "moments_in_r²SCAN_μB": {"free AlBr": 0, "the slab that is left": 0.0}}, "trials_in_r²SCAN": [{"kick_eV": 2.809, "outcome": "AlBr comes clear, but would fall back", "after_fs": 300, "steps_calculated": 79, "highest_rise_of_the_group's_centre_Å": 3.27, "kinetic_energy_along_the_normal_eV": 0.06, "binding_that_remains_eV": 0.19, "spare_eV": -0.07, "drift_of_the_total_energy_%_of_the_kick": -2.4}, {"kick_eV": 2.963, "outcome": "AlBr leaves", "after_fs": 242, "steps_calculated": 64, "highest_rise_of_the_group's_centre_Å": 3.28, "kinetic_energy_along_the_normal_eV": 0.23, "binding_that_remains_eV": 0.18, "spare_eV": 0.09, "drift_of_the_total_energy_%_of_the_kick": -1.3}, {"kick_eV": 3.126, "outcome": "AlBr leaves", "after_fs": 218, "steps_calculated": 58, "highest_rise_of_the_group's_centre_Å": 3.28, "kinetic_energy_along_the_normal_eV": 0.38, "binding_that_remains_eV": 0.19, "spare_eV": 0.24, "drift_of_the_total_energy_%_of_the_kick": -1.6}, {"kick_eV": 3.789, "outcome": "AlBr leaves", "after_fs": 163, "steps_calculated": 45, "highest_rise_of_the_group's_centre_Å": 3.22, "kinetic_energy_along_the_normal_eV": 1.07, "binding_that_remains_eV": 0.18, "spare_eV": 0.91, "drift_of_the_total_energy_%_of_the_kick": -0.8}], "the_slowest_flight_that_left": {"about": "In r²SCAN, after the kick of 2.963 eV. The rise, the kinetic energy and the pull are along the normal, for the centre of mass of the kicked atoms with any ligands that hung on them, less any that have broken away. Their moment is that within the PAW spheres, which hold only part of it.", "columns": ["fs", "rise_Å", "kinetic_energy_eV", "the_cell's_potential_energy_eV", "pull_back_eV_per_Å", "moment_μB"], "rows": [[23.37, 0.54, 2.84, 0.11, 0.51, 0.0], [46.72, 1.05, 2.45, 0.44, 1.03, 0.0], [70.09, 1.51, 1.85, 0.98, 1.49, 0.0], [101.26, 2.01, 1.11, 1.73, 1.38, 0.0], [144.11, 2.52, 0.54, 2.13, 0.77, 0.0], [202.55, 3.01, 0.3, 2.52, 0.31, 0.0]], "hardest_pull_eV_per_Å": 1.5, "at_a_rise_of_Å": 1.65, "as_AlBr_comes_clear": {"angle_from_the_normal_deg": 1, "kinetic_energy_of_its_sideways_motion_eV": 0.0, "kinetic_energy_of_its_rotation_and_vibration_eV": 0.02, "kinetic_energy_of_the_slab_eV": 0.14, "largest_move_of_an_atom_of_the_slab_Å": 0.25}}, "tests_of_the_method": {"The frozen removal energy in r²SCAN on a shifted 4×4 mesh": {"eV": 2.58, "difference_eV": 0.09, "difference_%": 3.7}}, "structure": {"about": "In Å, with atoms counted from 0.", "cell": [[9.77, 0.0, 0.0], [-4.885, 8.461, 0.0], [0.0, 0.0, 25.9]], "symbols": ["Al", "Al", "Al", "Al", "Al", "Al", "Al", "Al", "Al", "Al", "Al", "Al", "Al", "Al", "Al", "Al", "Al", "Al", "Al", "Al", "Al", "Al", "Al", "Al", "Al", "Al", "Al", "Al", "Al", "Al", "Al", "Al", "Al", "Al", "Al", "Al", "Al", "Al", "Al", "Al", "Al", "Al", "Al", "Al", "Al", "Al", "Al", "Al", "Al", "Al", "Al", "Al", "Al", "Al", "Al", "Al", "Al", "Al", "Al", "Al", "Br"], "positions": [[-1.628, 2.82, 2.0], [-1.628, 5.64, 2.0], [-4.071, 7.051, 2.0], [0.814, 1.41, 2.0], [0.814, 4.23, 2.0], [3.256, 0.0, 2.0], [3.256, 2.82, 2.0], [3.256, 5.64, 2.0], [0.814, 7.051, 2.0], [5.699, 1.41, 2.0], [5.699, 4.23, 2.0], [8.141, 0.0, 2.0], [-0.814, 1.41, 4.303], [-0.814, 4.23, 4.303], [-3.256, 5.64, 4.303], [1.628, 0.0, 4.303], [1.628, 2.82, 4.303], [-0.814, 7.051, 4.303], [4.071, 1.41, 4.303], [4.071, 4.23, 4.303], [1.628, 5.64, 4.303], [6.513, 0.0, 4.303], [6.513, 2.82, 4.303], [4.071, 7.051, 4.303], [-0.005, -0.008, 6.672], [0.0, 2.815, 6.671], [-2.447, 4.224, 6.664], [-2.453, 7.048, 6.676], [2.438, 1.407, 6.671], [-0.006, 5.631, 6.664], [4.881, -0.007, 6.664], [4.88, 2.811, 6.664], [2.439, 4.225, 6.679], [2.439, 7.042, 6.664], [7.33, 1.4, 6.676], [4.878, 5.633, 6.664], [-4.101, 7.044, 9.058], [0.811, 1.405, 9.025], [-1.632, 2.807, 9.019], [-1.643, 5.628, 9.011], [3.246, -0.01, 9.019], [0.812, 4.226, 9.026], [0.8, 7.034, 9.008], [5.695, 1.392, 9.01], [3.253, 2.816, 9.026], [3.261, 5.649, 9.052], [8.151, -0.03, 9.058], [5.691, 4.212, 9.009], [-3.251, 5.624, 11.345], [1.637, 0.011, 11.372], [-0.811, 1.425, 11.372], [-0.817, 4.231, 11.378], [-0.822, 7.047, 11.364], [1.627, 2.82, 11.384], [1.614, 5.637, 11.367], [6.493, -0.002, 11.343], [4.071, 1.409, 11.376], [4.073, 4.218, 11.368], [4.072, 7.053, 11.714], [6.512, 2.814, 11.363], [4.069, 7.08, 14.083]], "held_atoms": [0, 1, 2, 3, 4, 5, 6, 7, 8, 9, 10, 11, 12, 13, 14, 15, 16, 17, 18, 19, 20, 21, 22, 23], "kicked_atoms": [58, 60], "direction_of_the_kick": [0, 0, 1], "moves_of_over_0.2_Å_by_the_end_of_the_trial_at_2.963_eV": {"Al 36": [-0.02, -0.01, 0.25], "Al 37": [-0.02, -0.04, 0.2], "Al 45": [0.0, 0.0, 0.25], "Al 46": [0.0, -0.02, 0.25], "Al 52": [0.06, 0.0, 0.24], "Al 53": [-0.02, -0.03, 0.21], "Al 58": [0.04, 0.13, 3.31], "Al 59": [-0.03, 0.05, 0.24], "Br 60": [0.0, -0.01, 3.27]}}, "run_times": ["r²SCAN relaxation in VASP (61 atoms): 440 s on 32 vCPUs (AMD EPYC).", "single point in VASP (r²SCAN), 8 runs (59 to 61 atoms): 141 to 525 s each on 32 vCPUs (AMD EPYC, Intel Xeon).", "single points of a free atom or molecule in VASP, in several spin states (r²SCAN), 5 runs (2 atoms): 35 to 57 s each on 16 vCPUs (AMD EPYC, Intel Xeon).", "a leg of a r²SCAN trajectory in VASP, 4 runs (61 atoms): 1,491 to 2,511 s each on 32 vCPUs (AMD EPYC, Intel Xeon).", "single points in VASP (r²SCAN, r²SCAN+rVV10, PBEsol, RPBE), 2 runs (59 to 61 atoms): 197 to 251 s each on 32 vCPUs (AMD EPYC).", "single points of a free atom or molecule in VASP, in several spin states (r²SCAN, r²SCAN+rVV10, PBEsol, RPBE) (2 atoms): 68 s on 16 vCPUs (AMD EPYC).", "r²SCAN single point in VASP, with Bader's charges by critic2 (61 atoms): 170 s on 32 vCPUs (Intel Xeon)."]}